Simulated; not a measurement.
{"formula": "CsICl4", "space_group": "C2/c", "property": "effective masses", "method": {"name": "r²SCAN+rVV10 without spin–orbit coupling or phonons, as the bare bands' conductivity masses, averaged over each edge's carriers at 300 K", "program": "The DFT code and BoltzTraP2 26.3.1", "known_error": "We have no test on bands as narrow as its holes', whose masses depend strongly on the functional, and whose real carriers often hop as small polarons, while in our tests the electrons' masses of 12 semiconductors were 8% off HSE06's."}, "notes": ["A carrier's mass is the harmonic mean over directions.", "The distance to the next band is the least at one k-point, among the states within 0.1 eV of the edge.", "Spin–orbit coupling on its heavy atoms can change the masses markedly.", "Coordinates of k are in the reciprocal axes of the conventional cell.", "The remaining notes are on the crystal's structure and ground state.", "The gap of a halide in r²SCAN+rVV10 is typically 25 to 35% too narrow, by our tests."], "structure": {"cell": {"a": 12.577, "b": 5.881, "c": 10.687, "beta": 97.01}, "sites": [["Cs", "4e", 0, 0.2502, 0.25], ["I", "4c", 0.25, 0.25, 0], ["Cl", "8f", 0.0523, 0.2478, 0.9251], ["Cl", "8f", 0.2238, 0.0772, 0.6464]], "relaxed_in": "r²SCAN+rVV10", "starting_structure": "a calculated one from the Alexandria database"}, "values": {"electron_mass_mₑ": 2.9, "electron_masses_by_direction_mₑ": {"along a": 1.4, "along b": 4.2, "normal to the ab plane": 12}, "electron_density_of_states_mass_mₑ": 7.8, "effective_density_of_conduction_states_at_300_K_per_cm3": 5.5e+20, "conduction_bottom_at": "zone-boundary point k = (0.5, 0.5, −0.5)", "distance_to_the_next_conduction_band_eV": 0.0, "hole_mass_mₑ": 4.2, "hole_masses_by_direction_mₑ": {"at 2° from the normal to the ab plane": 2.1, "along b": 8.0, "at 2° from a": 9.1}, "hole_density_of_states_mass_mₑ": 10, "effective_density_of_valence_states_at_300_K_per_cm3": 8e+20, "valence_top_at": "near k = (0.67, 0.31, 0.05)", "distance_to_the_next_valence_band_eV": 0.02}, "ground_state": {"method": "r²SCAN+rVV10", "program": "dft", "energy_above_hull_meV_per_atom": 0, "magnetic_order": "none"}, "run_times": {"this_property": ["r²SCAN+rVV10 single point with band energies, 6 runs (12 atoms, 30 k-points): from 5 s (bands at 43 k-points) to 64 s (bands at 320 k-points) on 16 vCPUs, summing to 2.4 min.", "r²SCAN+rVV10 single point with band energies (12 atoms, 30 k-points, bands at 2 k-points): 11 s on 4 vCPUs (Intel Xeon).", "BoltzTraP2, band interpolation and Boltzmann transport (12 atoms, 6 bands, 643 irreducible k-points): 20 s on 4 vCPUs (AMD EPYC).", "Together these used 40 vCPU-minutes."]}}